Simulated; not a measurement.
{"formula": "Mg5Ag4Au", "space_group": "P4/mmm", "property": "Bader charges", "method": {"name": "r²SCAN, with Bader's analysis of the density", "program": "our DFT code", "known_error": "In our tests on over 100 crystals, our DFT code's and VASP's mean charges of an element differed by 0.01 e in the median, and by about 0.3 e at most, in perchlorates, where our DFT code's match a calculation with all the electrons."}, "notes": ["Sites are numbered by element in the order of the structure's list, and are given only where an element's atoms differ by 0.05 e or more.", "A Bader charge is not an oxidation state: in a salt it's usually smaller, and in an alloy it also counts how the atoms share the space.", "Our own script averages the atoms' charges, and gives any maximum of the density on a bond between two like atoms of a non-metal or metalloid to those atoms.", "Electrons between the atoms, as in an electride, count as an atom's unless the density has a maximum there.", "The values leave out spin–orbit coupling."], "values": {"mean_charges_e": {"Mg": 1.57, "Ag": -1.5, "Au": -1.82}, "charges_of_unlike_sites_e": {"Ag1": -1.55, "Ag2": -1.46}, "mean_basin_volumes_Å3": {"Mg": 6.2, "Ag": 29.4, "Au": 30.6}}, "structure": {"cell": {"a": 3.305, "c": 16.387}, "sites": [["Mg", "1a", 0, 0, 0], ["Mg", "2g", 0, 0, 0.2015], ["Mg", "2g", 0, 0, 0.4038], ["Ag", "2h", 0.5, 0.5, 0.1008], ["Ag", "2h", 0.5, 0.5, 0.3015], ["Au", "1d", 0.5, 0.5, 0.5]], "relaxed_in": "r²SCAN", "starting_structure": "a calculated one from the Alexandria database"}, "ground_state": {"method": "r²SCAN", "program": "our DFT code", "energy_above_hull_meV_per_atom": 6, "magnetic_order": "none"}, "run_times": {"this_property": ["Our DFT code, r²SCAN single point with Bader charges (10 atoms, 484 k-points): 18 s on 4 vCPUs (AMD EPYC)."]}}